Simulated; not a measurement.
{"formula": "Zr4CuAl", "space_group": "P4/mcc", "property": "relaxed structure and formation energy", "method": {"name": "r²SCAN", "program": "dft", "known_error": "On alloys and other crystals with few anions or none in our tests, it missed measured formation enthalpies by 0.05 eV per atom and volumes by 1.5% on average. Its competing phases and elements may have used any of our builds. Put on one zero, their energies agreed within 0.13 meV per atom in nine of ten, but about one magnetic run in fifty ended in another state."}, "notes": ["A learned potential took the relaxation's first steps, and DFT finished it. No distortion of lower symmetry was looked for, except any that an order of spins or orbitals brings, so the crystal may be unstable against one.", "The hull is built from a list of measured and predicted phases of these elements, in the same method. Most of those were relaxed by a learned potential and then loosely by DFT, which in a few left the potential's cell as it was.", "In our tests the cohesive energies of 22 transition metals missed by 0.4 eV per atom on average, and a compound carries its elements' errors in proportion.", "The states at the Fermi level are averaged over about 0.1 eV.", "The formation energy is relative to ω-Zr (lower in r²SCAN than its usual form), fcc Cu and fcc Al."], "caution": "Some of these results are doubtful; see the notes after them.", "structure": {"cell": {"a": 6.813, "c": 5.18}, "sites": [["Zr", "8m", 0.1498, 0.3413, 0], ["Cu", "2a", 0, 0, 0.25], ["Al", "2c", 0.5, 0.5, 0.25]], "relaxed_in": "r²SCAN", "before_relaxation": {"source": "a calculated one from the Alexandria database", "space_group": "P4/mcc", "cell": {"a": 6.861, "c": 5.148}, "sites": [["Zr", "8m", 0.15, 0.3418, 0], ["Cu", "2a", 0, 0, 0.25], ["Al", "2c", 0.5, 0.5, 0.25]]}}, "values": {"formation_energy_eV_per_atom": -0.215, "energy_above_hull_meV_per_atom": 51, "cohesive_energy_eV_per_atom": 5.26, "band_gap_eV": 0.0, "states_at_fermi_level_per_eV_per_atom": 1.26, "unenhanced_sommerfeld_coefficient_mJ_per_K2_per_mol_of_atoms": 2.97, "density_g_per_cm3": 6.29, "volume_Å3_per_atom": 20.04, "magnetic_order": "ferromagnetic", "kind_of_order_is_decided_in_this_method": false, "net_moment_μB_per_formula_unit": 0.55, "dimensions_of_bonding": 3, "is_polar": false, "nearest_neighbours_Å": {"Al–Al": 2.59, "Cu–Cu": 2.59, "Zr–Cu": 2.85}, "neighbours": {"Zr": "2 Cu at 2.85 Å, 2 Al at 2.92 Å and 11 Zr at 2.97 to 3.70 Å", "Cu": "2 Cu at 2.59 Å (180° apart) and 8 Zr at 2.85 Å", "Al": "2 Al at 2.59 Å (180° apart) and 8 Zr at 2.92 Å"}, "lowest_mixture_of_other_formulas": [{"formula": "Zr2Cu", "space_group": "I4/mmm", "share_of_atoms": 0.5, "formation_energy_eV_per_atom": -0.128, "structure_is_from": "the Materials Project"}, {"formula": "Zr3Al", "space_group": "Pm-3m", "share_of_atoms": 0.267, "formation_energy_eV_per_atom": -0.309, "structure_is_from": "the Materials Project"}, {"formula": "Zr4Al3", "space_group": "P6/mmm", "share_of_atoms": 0.233, "formation_energy_eV_per_atom": -0.512, "structure_is_from": "the Materials Project"}], "energy_above_that_mixture_meV_per_atom": 51}, "notes_on_the_results": {"notes": ["Another structure of this formula, one from Alexandria in space group I422, lies 23 meV per atom below the crystal. That structure has a formation energy of −0.238 eV per atom and 19.9 Å³ per atom, and is listed with 6 atoms in its primitive cell. On its own mesh of k-points, that structure's gap is zero in r²SCAN.", "The magnetic order is undecided, since the lowest states are too close to rank with confidence. DFT often gives a metal weak moments that the real one lacks, so this one's may not be real."]}, "run_times": {"relaxation_and_ground_state": ["The learned potential PET-MAD, first guess at the structure, which DFT may not use (12 atoms): 11 s on 4 vCPUs (AMD EPYC).", "r²SCAN single point, 5 runs (12 atoms): from 13 s (175 k-points, light settings) to 45 s (175 k-points, spin-polarised, light settings) on 4 vCPUs (Intel Xeon), summing to 1.9 min.", "r²SCAN single point, 7 runs (spin-polarised): from 7 s to 60 s (both of those: 12 atoms, 175 k-points, light settings) on 16 vCPUs, summing to 2.4 min.", "r²SCAN relaxation, 2 runs (12 atoms): 17 s (350 k-points, 6 steps) and 18 s (160 k-points, spin-polarised, 5 steps) on 16 vCPUs (Intel Xeon).", "r²SCAN single point with band energies (12 atoms, 350 k-points, bands at 118 k-points, spin-polarised): 41 s on 16 vCPUs (Intel Xeon).", "Together these used 67 vCPU-minutes."]}}